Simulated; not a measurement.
{"formula": "LiSiON", "space_group": "Pca2_1", "property": "electric field gradients and quadrupole couplings", "method": {"name": "r²SCAN", "program": "dft", "known_error": "In our tests on 74 crystals, 83 quadrupole couplings of various elements lay typically 10% from the measured ones, and within 25% four times in five, though small ones can be far off."}, "notes": ["The gradients are for atoms at rest. Vzz is the tensor's principal value of largest size. A coupling is the size of eQVzz/h, for the isotope's tabulated quadrupole moment Q (Stone, IAEA, INDC(NDS)-0833, 2021).", "The remaining notes are on the crystal's structure and ground state.", "The gap in r²SCAN is typically 20 to 30% too narrow, by our tests."], "structure": {"cell": {"a": 5.186, "b": 6.348, "c": 4.747}, "sites": [["Li", "4a", 0.0979, 0.1132, 0], ["Si", "4a", 0.0809, 0.6207, 0.0132], ["O", "4a", 0.0397, 0.1555, 0.5942], ["N", "4a", 0.1088, 0.5855, 0.6493]], "relaxed_in": "r²SCAN", "starting_structure": "a calculated one from the Materials Project"}, "values": {"sites": {"Li": {"Vzz_1e21_V_per_m2": 0.161, "asymmetry": 0.36, "isotope": "7Li", "quadrupole_coupling_size_MHz": 0.155, "highest_NQR_line_MHz": 0.079}, "Si": {"Vzz_1e21_V_per_m2": -2.66, "asymmetry": 0.19}, "O": {"Vzz_1e21_V_per_m2": 4.31, "asymmetry": 0.18, "isotope": "17O", "quadrupole_coupling_size_MHz": 2.67, "highest_NQR_line_MHz": 0.795}, "N": {"Vzz_1e21_V_per_m2": -3.6, "asymmetry": 0.01, "Vzz_axis": "at 76° to its shortest bond (to Si)", "isotope": "14N", "quadrupole_coupling_size_MHz": 1.78, "highest_NQR_line_MHz": 1.34}}}, "ground_state": {"method": "r²SCAN", "program": "dft", "energy_above_hull_meV_per_atom": 0, "magnetic_order": "none"}, "notes_on_the_results": {"notes": ["Among the atoms of N, Vzz lies along 4 different directions.", "By Löwdin's projections, N's p orbital along the axis of Vzz holds 1.69 electrons, and the two across it 1.47 each on average. These counts move charge from anions to cations, so they compare only between sites with like neighbours, and to about 0.03 electron. In our tests such counts followed large changes of a gradient, but not always those of about 10%."]}, "run_times": {"this_property": ["r²SCAN single point with electric field gradients (16 atoms, 240 k-points): 9 s on 4 vCPUs (AMD EPYC).", "r²SCAN single point (16 atoms, 240 k-points): 17 s on 4 vCPUs (AMD EPYC).", "Together these used 1.7 vCPU-minutes."]}}